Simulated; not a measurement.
{"material": "amorphous SiO₂/largely crystalline HfO₂ with an oxide layer of 75% Lu and 25% Nb", "family": "dipole layers between amorphous silica and largely crystalline hafnia", "design": {"dopant": "Lu", "codopant": "Nb", "share": 25}, "added_cations_1e14_per_cm2": {"Lu": 5.44, "Nb": 1.81}, "method": "Learned potentials made this structure. NEP89 quenched the two films, and PET-MAD relaxed them, and then, with every mass set to 25 u, melted the middle of the stack at 5000 K, held it at 3200 K for 4.5 ps, cooled it to 1400 K in 9 ps and then to 100 K, and relaxed it. r²SCAN at 500 eV (PAW, Γ point, dipole correction) then relaxed it for up to 12 steps, towards 0.12 eV/Å. Atoms tagged 0 stayed where the potentials put them, and those tagged 2 moved as one body. The undoped stacks' and crystalline oxides' values were calculated beforehand in the DFT code, with the same PAW files. A threshold shift is the vacuum step of a blank, which is the same stack with a layer of HfO₂, less this stack's.", "check_against_measurements": "This method missed its check: for six elements, differences between mean shifts were 0.32 V off, where 0.25 was allowed and predicting no change gives 0.44. That supports a large change's direction, and not its size. The other quantities are unchecked. No measured shift was compared for Lu. No measured shift was compared for Nb.", "limits": "There is no silicon channel, gate metal or fixed charge, and the layer was put at the interface by hand. The potentials have no explicit long-range electrostatics. PET-MAD's energies favour large dipoles more than r²SCAN's do, so it probably exaggerates differences between layers. The slab's free faces can set its gap. The melt's height is fixed by an assumed volume for each oxide, which the added thickness mostly repeats.", "note": "This is one small glass. Its step scatters from glass to glass by 0.6 to 1.2 V, depending on the layer, so only the mean of many is a prediction. A state's shares are as the DFT code divides it among the atoms, and another division would give other shares.", "zero_of_the_shifts": "The blank only adds HfO₂ to HfO₂, which should shift nothing, yet its vacuum step lies 0.26 ± 0.05 V from that of the stack with no layer, for an unknown cause. So the zero of these shifts is unsure by about that much, and those from the blank were mostly more negative than the measured ones. This layer's mean shift is negative from the blank and positive from the stack with no layer, so the calculation doesn't show which way it moves a threshold.", "threshold_shift_of_all_cells_V": {"mean": -0.088, "standard_error": 0.078, "cells": 126, "mean_from_the_stack_with_no_layer": 0.186}, "r2SCAN": {"vacuum_step_hafnia_less_silica_eV": -2.036, "slab_gap_eV": 3.725, "highest_filled_state_shares": {"O": 0.91, "Si": 0.03, "Hf": 0.01, "Nb": 0.0, "Lu": 0.06}, "lowest_empty_state_shares": {"O": 0.35, "Si": 0.01, "Hf": 0.12, "Nb": 0.51, "Lu": 0.01}, "threshold_shift_V": 0.26, "largest_force_left_eV_per_angstrom": 0.106, "dopants": {"Lu": {"effective_coordination_number": 5.17, "oxygen_bond_angstrom": 2.202, "share_of_its_oxygens_on_Si": 0.65, "share_of_its_oxygens_on_Hf": 0.39}, "Nb": {"effective_coordination_number": 4.98, "oxygen_bond_angstrom": 1.937, "share_of_its_oxygens_on_Si": 0.18, "share_of_its_oxygens_on_Hf": 0.64}}, "Si_O_Si_bridges": 39, "oxygens_on_one_Si": 18, "O_O_bonds": 0}, "structure_from_the_learned_potentials": {"cell_angstrom": [10.5, 10.5, 30.0], "elements": "O O Si O Si Si Si O O O O Si O O O O O O O Si O Si O Si O Si Si O O Si O Si O O O O O Si O O Si O Si Si O O Si O O O O Si Si O O O Si O Si O O O O O O O O Si O Si Si O O O O O Hf O O Hf Hf Hf O O Hf O O O O O Hf O O Hf Hf Hf Hf O O O O O Hf O Hf O O O Hf O O O O O O O Hf Hf Hf Hf Hf O Hf Hf O O O O O O Hf O O Hf O O O Hf O O Hf O O O Nb Lu Lu O O O O O O O Lu O Lu O Nb O O O Lu Lu O O", "tags": "1010111001001001011010101001001001000011101110100000010011100111011000101121211111112112222112121211112112212112222211111121211111112111122111111111111111111111111111", "positions_angstrom": [[2.066, 9.697, 11.646], [4.858, 1.587, 7.809], [4.89, 6.772, 9.683], [4.294, 5.002, 6.887], [2.888, 1.52, 14.194], [2.571, 0.696, 11.421], [7.261, 5.313, 15.64], [9.667, 4.363, 6.292], [8.791, 8.791, 8.435], [4.115, 1.229, 15.241], [9.619, 6.216, 7.955], [8.195, 3.984, 6.913], [3.971, 5.739, 10.453], [8.882, 0.385, 5.341], [7.023, 5.058, 6.556], [10.184, 3.248, 10.19], [2.601, 3.229, 6.076], [1.64, 0.541, 14.664], [7.688, 2.444, 10.69], [2.325, 1.642, 6.177], [7.855, 7.879, 18.164], [7.65, 1.052, 6.186], [3.309, 8.593, 14.404], [9.894, 7.629, 8.692], [6.312, 8.84, 13.166], [5.708, 5.776, 7.144], [1.197, 8.036, 6.416], [9.697, 6.439, 12.822], [0.794, 8.129, 8.013], [0.125, 5.529, 6.861], [5.541, 7.888, 10.672], [8.999, 10.402, 8.441], [2.305, 1.253, 7.78], [2.614, 9.988, 18.592], [0.942, 1.291, 5.434], [7.701, 0.554, 7.738], [5.988, 5.991, 8.732], [3.509, 1.893, 8.686], [6.906, 10.188, 10.976], [7.884, 7.657, 11.694], [3.309, 4.817, 11.595], [0.524, 9.231, 5.563], [6.604, 8.698, 11.571], [2.499, 7.551, 15.354], [0.048, 3.688, 12.745], [8.339, 3.732, 8.509], [0.732, 3.14, 11.424], [3.242, 3.494, 8.696], [4.696, 9.592, 7.253], [5.389, 7.23, 6.483], [7.774, 2.646, 6.134], [4.857, 0.524, 6.551], [4.173, 8.086, 7.16], [8.41, 5.117, 10.801], [3.883, 7.493, 8.654], [3.593, 0.827, 5.568], [8.628, 3.651, 10.083], [3.501, 1.048, 12.758], [9.036, 6.515, 11.349], [1.544, 5.079, 7.521], [6.196, 0.616, 5.653], [8.511, 0.94, 12.621], [3.459, 1.168, 10.13], [9.999, 7.252, 10.267], [0.556, 6.672, 5.795], [9.151, 0.41, 9.971], [2.04, 4.02, 11.014], [10.387, 0.167, 5.92], [2.803, 8.039, 6.3], [2.924, 4.26, 7.291], [8.04, 0.891, 11.072], [10.269, 0.291, 7.531], [5.196, 2.834, 21.32], [8.576, 0.941, 21.86], [6.141, 4.511, 22.836], [2.227, 2.961, 14.402], [1.866, 6.257, 23.812], [5.088, 6.285, 21.262], [4.66, 3.443, 17.788], [1.395, 5.885, 20.029], [6.927, 9.629, 17.683], [3.252, 4.764, 17.165], [6.654, 5.99, 14.268], [8.538, 8.021, 21.865], [9.552, 1.008, 23.59], [7.644, 2.446, 20.115], [2.672, 2.747, 21.939], [6.14, 1.01, 22.843], [8.338, 2.758, 23.937], [3.196, 8.009, 23.774], [7.029, 6.263, 22.217], [3.114, 6.054, 15.482], [4.154, 6.4, 18.105], [1.867, 9.754, 23.816], [4.115, 8.01, 21.874], [7.03, 2.76, 22.218], [1.94, 2.694, 19.748], [8.336, 6.253, 23.933], [10.101, 9.542, 19.284], [0.459, 4.125, 20.247], [9.501, 9.348, 13.929], [3.05, 7.998, 20.042], [9.553, 4.509, 23.578], [6.444, 5.977, 16.848], [5.618, 2.452, 16.053], [3.192, 1.006, 23.764], [0.115, 2.751, 22.874], [6.539, 4.445, 19.207], [7.03, 9.76, 22.221], [8.498, 4.438, 21.797], [2.586, 6.193, 21.923], [8.335, 9.754, 23.943], [0.114, 6.256, 22.877], [0.114, 9.754, 22.886], [6.139, 8.01, 22.844], [0.827, 4.504, 24.65], [4.046, 4.567, 21.898], [4.124, 1.04, 21.933], [5.549, 2.524, 19.227], [8.544, 4.432, 19.716], [10.139, 5.416, 17.144], [7.431, 9.326, 15.632], [9.552, 8.009, 23.586], [9.038, 7.933, 19.866], [3.194, 4.51, 23.762], [0.636, 1.148, 20.082], [1.968, 3.011, 17.73], [2.549, 9.898, 21.88], [7.636, 9.747, 20.193], [7.167, 3.714, 15.701], [6.142, 6.478, 18.685], [5.035, 9.777, 21.44], [0.826, 1.009, 24.659], [9.023, 0.743, 19.744], [8.369, 0.486, 17.937], [4.964, 9.284, 16.797], [9.759, 6.121, 19.107], [1.866, 2.756, 23.811], [0.825, 8.003, 24.658], [0.569, 7.709, 20.551], [1.458, 9.55, 20.135], [1.028, 7.427, 14.676], [9.484, 1.425, 15.397], [3.082, 4.503, 20.002], [3.731, 8.533, 18.171], [5.15, 9.814, 14.746], [1.191, 9.309, 13.509], [8.769, 6.04, 15.706], [5.529, 8.437, 19.01], [4.413, 3.976, 15.513], [9.284, 3.863, 17.915], [0.605, 4.479, 15.724], [3.74, 1.569, 19.887], [2.416, 8.111, 16.859], [0.874, 5.297, 13.754], [1.226, 1.604, 11.528], [8.185, 7.642, 14.091], [1.535, 5.74, 17.997], [8.389, 0.384, 14.46], [6.606, 1.082, 14.788], [7.58, 6.353, 20.264], [2.733, 5.805, 12.792], [0.833, 2.378, 15.921], [4.583, 5.325, 13.972], [5.94, 1.229, 17.755], [4.484, 4.036, 12.356]]}, "structure_after_r2SCAN": {"cell_angstrom": [10.5, 10.5, 30.0], "elements": "O O Si O Si Si Si O O O O Si O O O O O O O Si O Si O Si O Si Si O O Si O Si O O O O O Si O O Si O Si Si O O Si O O O O Si Si O O O Si O Si O O O O O O O O Si O Si Si O O O O O Hf O O Hf Hf Hf O O Hf O O O O O Hf O O Hf Hf Hf Hf O O O O O Hf O Hf O O O Hf O O O O O O O Hf Hf Hf Hf Hf O Hf Hf O O O O O O Hf O O Hf O O O Hf O O Hf O O O Nb Lu Lu O O O O O O O Lu O Lu O Nb O O O Lu Lu O O", "tags": "1010111001001001011010101001001001000011101110100000010011100111011000101121211111112112222112121211112112212112222211111121211111112111122111111111111111111111111111", "positions_angstrom": [[2.158, 9.71, 11.681], [4.858, 1.587, 7.809], [4.904, 6.788, 9.681], [4.294, 5.002, 6.887], [3.056, 1.559, 14.192], [2.627, 0.716, 11.436], [7.509, 5.316, 15.623], [9.667, 4.363, 6.292], [8.791, 8.791, 8.435], [4.31, 1.268, 15.211], [9.619, 6.216, 7.955], [8.195, 3.984, 6.913], [3.983, 5.779, 10.476], [8.882, 0.385, 5.341], [7.023, 5.058, 6.556], [10.226, 3.262, 10.214], [2.601, 3.229, 6.076], [1.824, 0.586, 14.71], [7.726, 2.458, 10.704], [2.325, 1.642, 6.177], [8.211, 7.925, 18.156], [7.65, 1.052, 6.186], [3.462, 8.632, 14.428], [9.894, 7.629, 8.692], [6.405, 8.822, 13.16], [5.708, 5.776, 7.144], [1.197, 8.036, 6.416], [9.8, 6.486, 12.796], [0.794, 8.129, 8.013], [0.125, 5.529, 6.861], [5.588, 7.9, 10.663], [8.999, 10.402, 8.441], [2.305, 1.253, 7.78], [2.961, 10.017, 18.628], [0.942, 1.291, 5.434], [7.701, 0.554, 7.738], [5.988, 5.991, 8.732], [3.509, 1.893, 8.686], [6.946, 10.2, 10.98], [7.951, 7.667, 11.673], [3.375, 4.827, 11.619], [0.524, 9.231, 5.563], [6.664, 8.7, 11.557], [2.716, 7.57, 15.411], [0.098, 3.697, 12.786], [8.339, 3.732, 8.509], [0.775, 3.151, 11.456], [3.242, 3.494, 8.696], [4.696, 9.592, 7.253], [5.389, 7.23, 6.483], [7.774, 2.646, 6.134], [4.857, 0.524, 6.551], [4.173, 8.086, 7.16], [8.458, 5.131, 10.805], [3.883, 7.493, 8.654], [3.593, 0.827, 5.568], [8.667, 3.66, 10.081], [3.604, 1.073, 12.74], [9.103, 6.524, 11.336], [1.544, 5.079, 7.521], [6.196, 0.616, 5.653], [8.602, 0.93, 12.599], [3.484, 1.168, 10.126], [10.059, 7.257, 10.256], [0.556, 6.672, 5.795], [9.183, 0.417, 9.962], [2.085, 4.041, 11.068], [10.387, 0.167, 5.92], [2.803, 8.039, 6.3], [2.924, 4.26, 7.291], [8.085, 0.904, 11.064], [10.269, 0.291, 7.531], [5.573, 2.863, 21.323], [8.956, 0.977, 21.866], [6.522, 4.541, 22.836], [2.404, 3.004, 14.383], [2.248, 6.288, 23.813], [5.463, 6.314, 21.252], [4.987, 3.492, 17.811], [1.737, 5.907, 20.03], [7.236, 9.655, 17.634], [3.55, 4.796, 17.19], [6.82, 6.012, 14.302], [8.92, 8.037, 21.872], [9.933, 1.039, 23.591], [8.016, 2.472, 20.113], [3.045, 2.784, 21.948], [6.521, 1.041, 22.844], [8.719, 2.789, 23.938], [3.577, 8.039, 23.775], [7.41, 6.293, 22.218], [3.429, 6.124, 15.538], [4.484, 6.44, 18.125], [2.248, 9.785, 23.817], [4.488, 8.041, 21.873], [7.411, 2.79, 22.219], [2.293, 2.716, 19.753], [8.717, 6.283, 23.934], [10.465, 9.577, 19.287], [0.802, 4.141, 20.247], [9.693, 9.38, 13.94], [3.417, 8.031, 20.064], [9.934, 4.539, 23.578], [6.79, 5.964, 16.901], [5.841, 2.46, 16.054], [3.573, 1.037, 23.764], [0.496, 2.781, 22.875], [6.883, 4.476, 19.242], [7.411, 9.791, 22.222], [8.876, 4.475, 21.796], [2.96, 6.222, 21.931], [8.716, 9.785, 23.944], [0.495, 6.286, 22.878], [0.495, 9.785, 22.886], [6.52, 8.041, 22.845], [1.208, 4.534, 24.651], [4.413, 4.595, 21.891], [4.504, 1.07, 21.937], [5.902, 2.556, 19.215], [8.895, 4.472, 19.702], [10.424, 5.543, 17.121], [7.676, 9.343, 15.608], [9.933, 8.039, 23.587], [9.393, 7.972, 19.858], [3.575, 4.541, 23.763], [0.999, 1.171, 20.107], [2.267, 3.032, 17.744], [2.931, 9.929, 21.892], [8.015, 9.763, 20.229], [7.381, 3.718, 15.656], [6.469, 6.512, 18.714], [5.417, 9.808, 21.447], [1.207, 1.039, 24.66], [9.373, 0.754, 19.743], [8.695, 0.485, 17.947], [5.232, 9.306, 16.778], [10.11, 6.158, 19.119], [2.246, 2.786, 23.811], [1.206, 8.033, 24.658], [0.927, 7.738, 20.556], [1.812, 9.582, 20.161], [1.219, 7.41, 14.794], [9.68, 1.507, 15.341], [3.423, 4.534, 20.001], [4.054, 8.55, 18.17], [5.309, 9.846, 14.734], [1.367, 9.325, 13.575], [9.023, 6.029, 15.624], [5.876, 8.492, 18.984], [4.623, 3.972, 15.527], [9.595, 3.962, 17.866], [0.891, 4.55, 15.758], [4.1, 1.605, 19.898], [2.67, 8.156, 16.91], [0.95, 5.328, 13.747], [1.28, 1.617, 11.565], [8.324, 7.683, 14.06], [1.846, 5.768, 18.005], [8.593, 0.427, 14.445], [6.8, 1.076, 14.807], [7.936, 6.396, 20.267], [2.839, 5.798, 12.848], [1.032, 2.444, 15.933], [4.753, 5.302, 13.963], [6.259, 1.245, 17.75], [4.592, 4.051, 12.315]]}, "run_times": ["melt and quench of 2 cells with the learned potential PET-MAD, 64 runs (166 atoms): 3,004 to 6,030 s each on 4 vCPUs (AMD EPYC).", "r²SCAN relaxation, 127 runs (166 atoms): 113 to 1,209 s each on 16 vCPUs (AMD EPYC, Intel Xeon).", "HSE06 single point, 4 runs (166 atoms): 428 to 587 s each on 16 vCPUs (AMD EPYC)."]}